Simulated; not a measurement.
{"step": "O2* → 2 O*", "face": "β-Mo₂N(001)", "about": "Part of a network of reactions for the thermal atomic layer deposition of Mo2N on itself. The slab was cut from the crystal at rev-vdW-DF2's lattice (a = 4.244, c = 7.987 Å), and is 10.3 Å thick, with its lowest 67% of atoms held and Mo and N outermost. In rev-vdW-DF2 it had the lowest surface energy of 12 endings with the film's own formula, of 8 low-index faces that aren't polar, each in its smallest cell. In rev-vdW-DF2's tests of this slab with Cl, CO and an adatom, a finer k-mesh than the energies' moved an energy of adsorption by up to 0.03 eV (1.3%), a wider cell (where the site was the same) by 0.01 eV (0.4%), and more held layers by 0.01 eV (0.6%), where the percentages are of those energies' mean size. In rev-vdW-DF2 3.5% of the bulk crystal's phonon modes are imaginary, down to 125i cm⁻¹, so it may distort, though this slab didn't. By that functional's static energies this ending would take up more N wherever the film is stable, so a lone fragment here binds to a face that would probably be partly covered. Vibrations are taken on a rigid slab, so by the reduced mass the stretch of a bond to one of its N, other than H's, can be a quarter or more too low. The film is taken to be this form of the crystal, though it may grow in another, or be amorphous.", "method": "Plane-wave PAW DFT in our DFT code. rev-vdW-DF2 made the structures and vibrations, from starts that learned potentials proposed, and r²SCAN+rVV10, optB88-vdW and RPBE are single points on those structures. optB88-vdW is close kin to rev-vdW-DF2, so their agreement shows little, and RPBE has no dispersion, so it binds large fragments too weakly. A star marks what is adsorbed. Each fragment is alone in its cell on a clean face, where a film that grows is crowded and rough. Energies are electronic, with no zero-point energy unless they say so. The slab is Mo72N36, with its lowest 72 atoms held, in a cell of 1.08 nm² by 25 Å, with a dipole correction. Its k-mesh is 2×2 shifted for structures and 3×3 shifted for energies, which are extrapolated from a Gaussian smearing of 0.2 eV. Each energy had a search for lower electronic states. rev-vdW-DF2's also tested for a magnet, and the other methods have spin only where it found one. Wavenumbers are with the slab held still, so by the reduced mass the stretch of a bond to one of its atoms is too low, by up to about half where that atom is much the lighter. Reactants and products are each at their lowest found, and apart, from runs that aren't among those timed here. For a metal complex that any cycle doses, a whole silane, H2, O2, O3 and N2O, that is only among the forms in which it lands from the gas. Free molecules and solids were relaxed in rev-vdW-DF2 too, in cells and meshes of their own, and each method has one cutoff for them and the slab. Atoms count as bonded within 1.22 times the sum of their covalent radii plus 0.1 Å, and hollows of different stacking aren't told apart.", "search": "The learned potential PET-MAD began 18 scans and 40 guesses with the bonds half made, and refined the lowest, which it also tried at 24 other places. Another learned potential climbed from 32 copies of the lowest tops. DFT tried 2 of the lowest paths, and a lower one may exist. Moves between sites and conformers are taken to be faster than the step. One calculator jumped between all these structures, which is the likely cause of any warning on its trajectory's energy.", "known_errors": ["Against 15 barriers of small molecules on Ru, Rh, Ir and NiAl, derived from measurements (three are those of functionals that match molecular beams, one of them RPBE), the mean absolute error was 0.41 eV (46% of the mean size) in rev-vdW-DF2, 0.50 (55%) in r²SCAN+rVV10, 0.35 (39%) in optB88-vdW and 0.16 (18%) in RPBE. On average rev-vdW-DF2 put the 7 from the gas 0.56 eV (77%) too low, the 5 splittings on the surface 0.29 eV (31%) too low and the 3 recombinations 0.28 eV (22%) too high. In rev-vdW-DF2, 29 differences between them of over 0.2 eV (0.87 on average) were 58% off, and 86% had the right sign. So rev-vdW-DF2 missed our pass mark (0.2 eV and 25%, with differences under 50% off and 85% right in sign). RPBE met it. Trends between faces are barely tested. No measured case had a halogen, a precursor or a large ligand, or was on Mo or a silicide.", "A random 162 steps were searched again on PET-MAD alone, about three times as hard and from another seed. In rev-vdW-DF2 its top was over 0.1 eV lower (about 14% of a typical barrier) in 24, and that much higher in 11. Only 10 of the lower ones were converged saddles that lead to the products, and those were at most 0.5 eV lower.", "As a test of the program alone, VASP made r²SCAN+rVV10 single points on the same structures for 1099 steps of smaller fragments without spin. Its barriers differed from our DFT code's by a mean 0.004 eV (0.6% of their mean size), and by at most 0.03."], "outcome": "On the lowest proposed path DFT found no saddle, and its start relaxed straight to the products. The top is no stationary point: DFT relaxed it with its reacting coordinates held where PET-MAD's path was highest, and with springs on any other bond within the adsorbate that was about to part.", "top_above_the_free_molecule_eV": {"rev-vdW-DF2": -2.98, "r²SCAN+rVV10": -3.03, "optB88-vdW": -3.07, "RPBE": -2.24, "range": "0.83 eV, 29% of their mean size (0.09 eV without RPBE)", "signs": "agree"}, "rates": {"about": "By transition-state theory, at kT/h over the highest in free energy of the top and the two sides, with no tunnelling, diffusion or count of equivalent paths. Where two fragments meet, a constant is per site, and is to be multiplied by both coverages. The adsorbate's atoms vibrate harmonically on a rigid slab, with imaginary modes and those under 50 cm⁻¹ raised to that, which understates the entropy of what is loosely bound.", "°C": [200, 300, 400], "backward": {"rev-vdW-DF2_zero_point_change_to_the_top_eV": -0.01, "rev-vdW-DF2_prefactor_over_the_top_at_300_°C_per_s": "5.8e+12", "log10_rate_constant_per_s": {"rev-vdW-DF2": [-26.2, -19.4, -14.6], "r²SCAN+rVV10": [-27.1, -20.2, -15.3], "optB88-vdW": [-26.5, -19.7, -14.8], "RPBE": [-23.4, -17.1, -12.6], "range": [3.7, 3.1, 2.7], "range_without_RPBE": [0.9, 0.8, 0.7]}}}, "in_rev-vdW-DF2": {"apart": {"O*": "O to 3 Mo"}, "along_the_path": {"top": {"eV_against_the_top_on_the_structures_mesh": 0.0, "parting_O1–O2_Å": 1.48, "bonded": "O to 2 Mo; O to 1 Mo"}, "after": {"eV_against_the_top_on_the_structures_mesh": -3.3, "parting_O1–O2_Å": 3.15, "bonded": "O to 2 Mo; O to 1 Mo"}}, "at_the_top": {"bonds_to_the_slab_Å": {"O1–Mo(s)": [2.14, 2.17], "O2–Mo(s)": [1.97]}, "own_bonds_Å": {"O1–O2": 1.48}, "bader_charge_e": -1.08, "bader_charges_e": {"O1": -0.59, "O2": -0.49}, "work_function_eV": {"clean": 4.15, "with_it": 4.52}, "d_band_centre_of_the_bonded_atoms_when_clean_eV": -0.3, "largest_move_of_a_slab_atom_Å": 0.22, "wavenumbers_cm-1": "138 170 239 368 427 678", "structure_Å": "O1 0.00 0.00 1.27; O2 0.80 -1.13 1.80; Mo(s) 0.69 1.33 -0.30; Mo(s) 0.58 -1.53 -0.12"}}, "notes": ["O2* has no energy, as it relaxed to 2 O*."], "doubts": ["Some of these results are doubtful; see the notes after them."], "notes_on_the_results": {"doubts": ["On PET-MAD the molecule broke as it landed in 34 of 40 tries, so it probably also has a faster way to split than this one."]}, "run_times": ["a search for a fragment's poses with the learned potential PET-MAD (110 atoms): 644 s on 16 vCPUs (AMD EPYC).", "a search for a step's saddles with the learned potential PET-MAD (110 atoms): 1,385 s on 16 vCPUs (AMD EPYC).", "rev-vdW-DF2 search for a saddle and its ends in our DFT code, with the learned potential PET-MAD choosing the steps, 2 runs (110 atoms): 118 to 546 s each on 16 vCPUs (AMD EPYC).", "rev-vdW-DF2 relaxation of a slab in our DFT code (108 atoms): 56 s on 16 vCPUs (AMD EPYC).", "rev-vdW-DF2 single point on a slab in our DFT code, with a search for lower electronic states, 3 runs (108 to 110 atoms): 35 to 589 s each on 16 vCPUs (AMD EPYC, Intel Xeon).", "r²SCAN+rVV10 single point on a slab in our DFT code, with a search for lower electronic states, 2 runs (108 to 110 atoms): 202 to 332 s each on 16 vCPUs (AMD EPYC, Intel Xeon).", "optB88-vdW single point on a slab in our DFT code, with a search for lower electronic states, 2 runs (108 to 110 atoms): 75 to 247 s each on 16 vCPUs (AMD EPYC, Intel Xeon).", "RPBE single point on a slab in our DFT code, with a search for lower electronic states, 2 runs (108 to 110 atoms): 107 to 180 s each on 16 vCPUs (Intel Xeon).", "searches for saddles and their ends with a learned potential, and not DFT (110 atoms): 21 s on one shared H100.", "rev-vdW-DF2 force constants of an adsorbate by finite differences in our DFT code (110 atoms): 219 s on 16 vCPUs (AMD EPYC)."]}